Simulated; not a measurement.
{"formula": "Ba3Te2Se", "space_group": "P-3m1", "property": "infrared spectrum", "method": {"name": "r²SCAN+rVV10, from the harmonic vibrations at Γ and the Born charges, with the response to a field in r²SCAN", "program": "dft", "known_error": "In our tests of r²SCAN on 200 measured infrared and Raman lines of 41 crystals, half of the frequencies were within 1.6% and nine in ten within 7%, soft ones worst, but no intensity was compared with a measurement."}, "notes": ["By symmetry, the optical modes are 2A1g + 2Eg, seen in Raman spectra alone; and 3A2u + 3Eu, seen in infrared spectra alone.", "Only a few kinds of bond are examined in naming a mode's motion, so it may also stretch others.", "The lines are at their harmonic, transverse frequencies. Stability away from Γ wasn't calculated. Intensities are areas, averaged over directions and for a mole of the formula as it's written. A relative one has the largest as 100, and is null where symmetry forbids the line. Brackets give the direction of the field that is absorbed. Only the main shares of the kinetic energy are given.", "The values leave out spin–orbit coupling.", "The remaining notes are on the crystal's structure and ground state.", "The gap in r²SCAN+rVV10 is typically 20 to 30% too narrow, by our tests.", "With spin–orbit coupling a gap in r²SCAN+rVV10 is usually too narrow, so it needn't be nearer the real one than the gap without."], "structure": {"cell": {"a": 4.859, "c": 11.935}, "sites": [["Ba", "1a", 0, 0, 0], ["Ba", "2d", "1/3", "2/3", 0.3464], ["Te", "2d", "1/3", "2/3", 0.8269], ["Se", "1b", 0, 0, 0.5]], "relaxed_in": "r²SCAN+rVV10", "starting_structure": "a calculated one from the Open Quantum Materials Database"}, "values": {"infrared_active_lines": 6, "strongest_line_cm-1": 104, "its_intensity_km_per_mol": 438, "total_intensity_km_per_mol": 952, "highest_polar_longitudinal_frequency_cm-1": 154, "lines": [{"frequency_cm-1": 57, "symmetry": "Eg", "relative_intensity": null, "raman_active": true, "kinetic_energy": "Ba 64%, Te 36%"}, {"frequency_cm-1": 61, "symmetry": "Eu (⊥ c)", "relative_intensity": 0, "raman_active": false, "kinetic_energy": "Ba 76%"}, {"frequency_cm-1": 81, "symmetry": "A1g", "relative_intensity": null, "raman_active": true, "kinetic_energy": "Te 59%, Ba 41%"}, {"frequency_cm-1": 87, "symmetry": "A2u (∥ c)", "relative_intensity": 1, "raman_active": false, "kinetic_energy": "Ba 55%, Se 23%, Te 22%"}, {"frequency_cm-1": 92, "symmetry": "Eg", "relative_intensity": null, "raman_active": true, "kinetic_energy": "Te 64%, Ba 36%", "motion": "stretches Ba–Te"}, {"frequency_cm-1": 97, "symmetry": "Eu (⊥ c)", "relative_intensity": 44, "raman_active": false, "kinetic_energy": "Te 54%, Ba 39%", "motion": "stretches Ba–Te"}, {"frequency_cm-1": 103, "symmetry": "A2u (∥ c)", "relative_intensity": 70, "raman_active": false, "kinetic_energy": "Ba 45%, Te 31%, Se 24%", "motion": "stretches Ba–Te"}, {"frequency_cm-1": 104, "symmetry": "Eu (⊥ c)", "relative_intensity": 100, "raman_active": false, "kinetic_energy": "Se 68%, Ba 29%", "motion": "stretches Ba–Se"}, {"frequency_cm-1": 134, "symmetry": "A1g", "relative_intensity": null, "raman_active": true, "kinetic_energy": "Ba 59%, Te 41%", "motion": "stretches Ba–Te"}, {"frequency_cm-1": 141, "symmetry": "A2u (∥ c)", "relative_intensity": 2, "raman_active": false, "kinetic_energy": "Ba 45%, Se 42%", "motion": "stretches Ba–Se and Ba–Te"}]}, "ground_state": {"method": "r²SCAN+rVV10", "program": "dft", "energy_above_hull_meV_per_atom": 11, "magnetic_order": "none"}, "notes_on_the_results": {"notes": ["The Born charges, as means over directions and each element's atoms, are 2.53 for Ba, −2.47 for Te and −2.66 for Se."]}, "run_times": {"this_property": ["r²SCAN+rVV10 finite-difference Γ-point phonons with their ground state (6 atoms, 72 k-points): 18 s on 16 vCPUs (AMD EPYC).", "r²SCAN DFPT permittivity and Born charges with their ground state (6 atoms, 72 k-points, further k-points of its own for the field's response): 33 s on 4 vCPUs (AMD EPYC).", "Together these used 7.0 vCPU-minutes."]}}